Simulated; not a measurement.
{"material": "amorphous Ti₀.₈Tb₀.₂O₁.₁₆N₀.₅ on GaN", "family": "amorphous insulators on GaN and silicon carbide", "design": {"channel": "GaN", "host": "Ti", "guest": "Tb", "share": 0.2, "nitrogen": 0.3}, "what": "one periodic stack of amorphous Ti₀.₈Tb₀.₂O₁.₁₆N₀.₅ and GaN(0001), with two interfaces", "formula": "Ga120Tb8Ti32H18N142O52", "method": "Quenched from the melt with the learned potential PET-MAD, and partly relaxed in r²SCAN (our DFT code) with the channel's inner planes held. The barriers use this stack's line-up, HSE06 edges for the channel, and dielectric-dependent PBE0 edges for the vibrating glass. The channel is two mirrored halves, whose backs are capped with hydrogen and face each other across a gap.", "check_against_measurements": {"summary": "Barriers for holes were compared with 18 photoemission values from three groups, mostly of simple oxides on GaN. A change of insulator within one group's values was 0.63 eV off, against 1.03 eV for predicting no change, but among the metal oxides alone it was hardly better than predicting no change. Barriers for electrons failed the same check (1.6 eV off, no better than no change), and oxynitrides, the interface's own dipole and the other properties are unchecked.", "properties": {"barrier for holes": {"bar": "missed, with an error in a change of 0.63 eV, where 0.5 was allowed and predicting no change gives 1.03", "least_change_taken_as_resolved": "0.65 eV"}}, "failed": {"barrier for electrons": "an error in a change of 1.63 eV, against a bar of 0.50 and 1.60 for predicting no change"}}, "known_limit": "Against 12 measured cases on GaN and SiC, ten of this method's conduction edges were within about 0.8 eV, as often high as low. MgO's was about 3 eV too low, and that of an oxide of Al and Ti 1.5 eV too high. So a change in the barrier for electrons between insulators was no better than predicting none. Where our DFT code holds a lanthanide's 4f shell in the core, it uses pslibrary's PAW files with an added f projector. That projector was set by agreement with VASP, so a repeat in VASP isn't wholly independent.", "caveats": ["The learned potential treated Tb as Y. DFT has Tb with its 4f shell in the core, so the edges leave out any 4f levels.", "By our own rule, a cell is partly crystallised if its cations' strongest Bragg peak is over half a perfect crystal's. Glassy ones have 0.15 to 0.4 of it, and some lie between.", "The hybrid's gaps of these glasses can miss those of real films by about 2 eV either way. Silica's is 9.9 eV against a measured 8.9 (Afanas'ev and Stesmans, 2000), and MgO's barriers on GaN are 2.3 eV for holes and 0.1 for electrons, against a measured 1.2 and 2.8 (Supardan and colleagues, 2019)."], "against_photoemission": "This very pair wasn't compared. In the check's TiO₂ on GaN, the insulator's conduction edge over the channel's valence edge is 0.53 eV above one group's measured value, and the barrier for holes is 0.34 eV above one group's measured value. Nitrogen moves the valence edge, and this design may miss by another amount.", "quench_ps": 13.8, "partly_crystallised": false, "strongest_bragg_peak_of_the_cations": 0.33, "barriers_ev": {"electrons": -0.045, "holes": 0.098}, "r2scan_gap_at_one_k_point_ev": 1.961, "largest_force_left_ev_angstrom": 0.051, "structure_from_learned_potential": {"lattice_angstrom": [[9.567, 5.524, 0.0], [-9.567, 5.524, 0.0], [0.0, 0.0, 44.142]], "sites_fractional": [["Ga", 0.0013, 0.5018, 0.6391], ["Ga", 0.1677, 0.8368, 0.6348], ["Ga", 0.0041, 0.0059, 0.6361], ["Ga", 0.168, 0.3389, 0.6344], ["Ga", 0.3327, 0.6677, 0.6358], ["Ga", 0.3391, 0.1712, 0.635], ["Ga", 0.5043, 0.5042, 0.6338], ["Ga", 0.6716, 0.8371, 0.6361], ["Ga", 0.504, 0.0075, 0.6359], ["Ga", 0.6685, 0.3367, 0.6316], ["Ga", 0.8387, 0.6702, 0.6343], ["Ga", 0.8349, 0.1654, 0.6375], ["N", 0.1654, 0.667, 0.6217], ["N", 0.3358, 0.0028, 0.6208], ["N", 0.1714, 0.1725, 0.6215], ["N", 0.3361, 0.5045, 0.6208], ["N", 0.5019, 0.8367, 0.6231], ["N", 0.5011, 0.3372, 0.6193], ["N", 0.6723, 0.6721, 0.6202], ["N", 0.8364, 0.0019, 0.6209], ["N", 0.6712, 0.168, 0.6208], ["N", 0.8395, 0.5036, 0.6213], ["N", 0.003, 0.8385, 0.6206], ["N", 0.9983, 0.3352, 0.6223], ["Ga", 0.1657, 0.666, 0.5773], ["Ga", 0.3336, 0.0003, 0.5767], ["Ga", 0.1671, 0.1671, 0.577], ["Ga", 0.3337, 0.5007, 0.5765], ["Ga", 0.5005, 0.8337, 0.5775], ["Ga", 0.4994, 0.3337, 0.5758], ["Ga", 0.6678, 0.6679, 0.5765], ["Ga", 0.8339, 0.0003, 0.577], ["Ga", 0.6677, 0.1659, 0.5767], ["Ga", 0.8355, 0.5012, 0.5768], ["Ga", 0.0005, 0.8344, 0.5766], ["Ga", 0.9988, 0.3336, 0.5775], ["N", 0.0, 0.5, 0.5623], ["N", 0.1667, 0.8333, 0.5623], ["N", 0.0, 0.0, 0.5623], ["N", 0.1667, 0.3333, 0.5623], ["N", 0.3333, 0.6667, 0.5623], ["N", 0.3333, 0.1667, 0.5623], ["N", 0.5, 0.5, 0.5623], ["N", 0.6667, 0.8333, 0.5623], ["N", 0.5, 0.0, 0.5623], ["N", 0.6667, 0.3333, 0.5623], ["N", 0.8333, 0.6667, 0.5623], ["N", 0.8333, 0.1667, 0.5623], ["Ga", 0.0, 0.5, 0.5179], ["Ga", 0.1667, 0.8333, 0.5179], ["Ga", 0.0, 0.0, 0.5179], ["Ga", 0.1667, 0.3333, 0.5179], ["Ga", 0.3333, 0.6667, 0.5179], ["Ga", 0.3333, 0.1667, 0.5179], ["Ga", 0.5, 0.5, 0.5179], ["Ga", 0.6667, 0.8333, 0.5179], ["Ga", 0.5, 0.0, 0.5179], ["Ga", 0.6667, 0.3333, 0.5179], ["Ga", 0.8333, 0.6667, 0.5179], ["Ga", 0.8333, 0.1667, 0.5179], ["N", 0.1667, 0.6667, 0.5034], ["N", 0.3333, 1.0, 0.5034], ["N", 0.1667, 0.1667, 0.5034], ["N", 0.3333, 0.5, 0.5034], ["N", 0.5, 0.8333, 0.5034], ["N", 0.5, 0.3333, 0.5034], ["N", 0.6667, 0.6667, 0.5034], ["N", 0.8333, 1.0, 0.5034], ["N", 0.6667, 0.1667, 0.5034], ["N", 0.8333, 0.5, 0.5034], ["N", 0.0, 0.8333, 0.5034], ["N", 1.0, 0.3333, 0.5034], ["Ga", 0.1667, 0.6667, 0.4591], ["Ga", 0.3333, 1.0, 0.4591], ["Ga", 0.1667, 0.1667, 0.4591], ["Ga", 0.3333, 0.5, 0.4591], ["Ga", 0.5, 0.8333, 0.4591], ["Ga", 0.5, 0.3333, 0.4591], ["Ga", 0.6667, 0.6667, 0.4591], ["Ga", 0.8333, 1.0, 0.4591], ["Ga", 0.6667, 0.1667, 0.4591], ["Ga", 0.8333, 0.5, 0.4591], ["Ga", 0.0, 0.8333, 0.4591], ["Ga", 1.0, 0.3333, 0.4591], ["N", 0.0, 0.5, 0.4446], ["N", 0.1667, 0.8333, 0.4446], ["N", 0.0, 0.0, 0.4446], ["N", 0.1667, 0.3333, 0.4446], ["N", 0.3333, 0.6667, 0.4446], ["N", 0.3333, 0.1667, 0.4446], ["N", 0.5, 0.5, 0.4446], ["N", 0.6667, 0.8333, 0.4446], ["N", 0.5, 0.0, 0.4446], ["N", 0.6667, 0.3333, 0.4446], ["N", 0.8333, 0.6667, 0.4446], ["N", 0.8333, 0.1667, 0.4446], ["Ga", 0.0, 0.5, 0.4003], ["Ga", 0.1667, 0.8333, 0.4003], ["Ga", 0.0, 0.0, 0.4003], ["Ga", 0.1667, 0.3333, 0.4003], ["Ga", 0.3333, 0.6667, 0.4003], ["Ga", 0.3333, 0.1667, 0.4003], ["Ga", 0.5, 0.5, 0.4003], ["Ga", 0.6667, 0.8333, 0.4003], ["Ga", 0.5, 0.0, 0.4003], ["Ga", 0.6667, 0.3333, 0.4003], ["Ga", 0.8333, 0.6667, 0.4003], ["Ga", 0.8333, 0.1667, 0.4003], ["N", 0.1667, 0.6667, 0.3858], ["N", 0.3333, 1.0, 0.3858], ["N", 0.1667, 0.1667, 0.3858], ["N", 0.3333, 0.5, 0.3858], ["N", 0.5, 0.8333, 0.3858], ["N", 0.5, 0.3333, 0.3858], ["N", 0.6667, 0.6667, 0.3858], ["N", 0.8333, 1.0, 0.3858], ["N", 0.6667, 0.1667, 0.3858], ["N", 0.8333, 0.5, 0.3858], ["N", 0.0, 0.8333, 0.3858], ["N", 1.0, 0.3333, 0.3858], ["H", 0.3333, 1.0, 0.3627], ["H", 0.1667, 0.1667, 0.3627], ["H", 0.3333, 0.5, 0.3627], ["H", 0.5, 0.8333, 0.3627], ["H", 0.6667, 0.6667, 0.3627], ["H", 0.6667, 0.1667, 0.3627], ["H", 0.8333, 0.5, 0.3627], ["H", 0.0, 0.8333, 0.3627], ["H", 1.0, 0.3333, 0.3627], ["Ga", 0.9966, 0.4973, 0.001], ["Ga", 0.1627, 0.8295, 0.9998], ["Ga", 0.9946, 0.9932, 0.9996], ["Ga", 0.1609, 0.3278, 0.0016], ["Ga", 0.3274, 0.663, 1.0], ["Ga", 0.3312, 0.1614, 0.0006], ["Ga", 0.4927, 0.4925, 0.9992], ["Ga", 0.6575, 0.8345, 0.9978], ["Ga", 0.4954, 0.9982, 0.9992], ["Ga", 0.6647, 0.3312, 0.0016], ["Ga", 0.8297, 0.663, 0.9995], ["Ga", 0.8313, 0.1654, 0.0009], ["N", 0.1627, 0.6644, 0.0152], ["N", 0.3295, 0.9956, 0.015], ["N", 0.163, 0.1613, 0.0141], ["N", 0.3286, 0.4961, 0.0145], ["N", 0.4932, 0.8311, 0.0142], ["N", 0.4952, 0.3295, 0.0155], ["N", 0.6611, 0.6654, 0.0122], ["N", 0.828, 0.9952, 0.0136], ["N", 0.6626, 0.1621, 0.0146], ["N", 0.8315, 0.4998, 0.0154], ["N", 0.9954, 0.8285, 0.0145], ["N", 0.998, 0.3316, 0.0158], ["Ga", 0.1665, 0.6667, 0.0589], ["Ga", 0.3332, 0.9993, 0.0588], ["Ga", 0.1664, 0.1657, 0.0587], ["Ga", 0.3331, 0.4998, 0.0587], ["Ga", 0.4993, 0.8332, 0.0584], ["Ga", 0.4993, 0.333, 0.059], ["Ga", 0.666, 0.6668, 0.0577], ["Ga", 0.8325, 0.999, 0.0583], ["Ga", 0.6659, 0.1658, 0.0588], ["Ga", 0.8335, 0.5006, 0.0591], ["Ga", 0.9997, 0.8326, 0.0586], ["Ga", 1.0, 0.3335, 0.0594], ["N", 0.0, 0.5, 0.0733], ["N", 0.1667, 0.8333, 0.0733], ["N", 0.0, 0.0, 0.0733], ["N", 0.1667, 0.3333, 0.0733], ["N", 0.3333, 0.6667, 0.0733], ["N", 0.3333, 0.1667, 0.0733], ["N", 0.5, 0.5, 0.0733], ["N", 0.6667, 0.8333, 0.0733], ["N", 0.5, 0.0, 0.0733], ["N", 0.6667, 0.3333, 0.0733], ["N", 0.8333, 0.6667, 0.0733], ["N", 0.8333, 0.1667, 0.0733], ["Ga", 0.0, 0.5, 0.1177], ["Ga", 0.1667, 0.8333, 0.1177], ["Ga", 0.0, 0.0, 0.1177], ["Ga", 0.1667, 0.3333, 0.1177], ["Ga", 0.3333, 0.6667, 0.1177], ["Ga", 0.3333, 0.1667, 0.1177], ["Ga", 0.5, 0.5, 0.1177], ["Ga", 0.6667, 0.8333, 0.1177], ["Ga", 0.5, 0.0, 0.1177], ["Ga", 0.6667, 0.3333, 0.1177], ["Ga", 0.8333, 0.6667, 0.1177], ["Ga", 0.8333, 0.1667, 0.1177], ["N", 0.1667, 0.6667, 0.1322], ["N", 0.3333, 1.0, 0.1322], ["N", 0.1667, 0.1667, 0.1322], ["N", 0.3333, 0.5, 0.1322], ["N", 0.5, 0.8333, 0.1322], ["N", 0.5, 0.3333, 0.1322], ["N", 0.6667, 0.6667, 0.1322], ["N", 0.8333, 1.0, 0.1322], ["N", 0.6667, 0.1667, 0.1322], ["N", 0.8333, 0.5, 0.1322], ["N", 0.0, 0.8333, 0.1322], ["N", 1.0, 0.3333, 0.1322], ["Ga", 0.1667, 0.6667, 0.1765], ["Ga", 0.3333, 1.0, 0.1765], ["Ga", 0.1667, 0.1667, 0.1765], ["Ga", 0.3333, 0.5, 0.1765], ["Ga", 0.5, 0.8333, 0.1765], ["Ga", 0.5, 0.3333, 0.1765], ["Ga", 0.6667, 0.6667, 0.1765], ["Ga", 0.8333, 1.0, 0.1765], ["Ga", 0.6667, 0.1667, 0.1765], ["Ga", 0.8333, 0.5, 0.1765], ["Ga", 0.0, 0.8333, 0.1765], ["Ga", 1.0, 0.3333, 0.1765], ["N", 0.0, 0.5, 0.191], ["N", 0.1667, 0.8333, 0.191], ["N", 0.0, 0.0, 0.191], ["N", 0.1667, 0.3333, 0.191], ["N", 0.3333, 0.6667, 0.191], ["N", 0.3333, 0.1667, 0.191], ["N", 0.5, 0.5, 0.191], ["N", 0.6667, 0.8333, 0.191], ["N", 0.5, 0.0, 0.191], ["N", 0.6667, 0.3333, 0.191], ["N", 0.8333, 0.6667, 0.191], ["N", 0.8333, 0.1667, 0.191], ["Ga", 0.0, 0.5, 0.2353], ["Ga", 0.1667, 0.8333, 0.2353], ["Ga", 0.0, 0.0, 0.2353], ["Ga", 0.1667, 0.3333, 0.2353], ["Ga", 0.3333, 0.6667, 0.2353], ["Ga", 0.3333, 0.1667, 0.2353], ["Ga", 0.5, 0.5, 0.2353], ["Ga", 0.6667, 0.8333, 0.2353], ["Ga", 0.5, 0.0, 0.2353], ["Ga", 0.6667, 0.3333, 0.2353], ["Ga", 0.8333, 0.6667, 0.2353], ["Ga", 0.8333, 0.1667, 0.2353], ["N", 0.1667, 0.6667, 0.2498], ["N", 0.3333, 1.0, 0.2498], ["N", 0.1667, 0.1667, 0.2498], ["N", 0.3333, 0.5, 0.2498], ["N", 0.5, 0.8333, 0.2498], ["N", 0.5, 0.3333, 0.2498], ["N", 0.6667, 0.6667, 0.2498], ["N", 0.8333, 1.0, 0.2498], ["N", 0.6667, 0.1667, 0.2498], ["N", 0.8333, 0.5, 0.2498], ["N", 0.0, 0.8333, 0.2498], ["N", 1.0, 0.3333, 0.2498], ["H", 0.3333, 1.0, 0.273], ["H", 0.1667, 0.1667, 0.273], ["H", 0.3333, 0.5, 0.273], ["H", 0.5, 0.8333, 0.273], ["H", 0.6667, 0.6667, 0.273], ["H", 0.6667, 0.1667, 0.273], ["H", 0.8333, 0.5, 0.273], ["H", 0.0, 0.8333, 0.273], ["H", 1.0, 0.3333, 0.273], ["N", 0.0172, 0.0148, 0.6793], ["O", 0.4399, 0.0012, 0.8384], ["Ti", 0.6818, 0.6667, 0.6944], ["O", 0.9028, 0.2561, 0.7803], ["Ti", 0.1553, 0.6345, 0.9352], ["O", 0.5331, 0.535, 0.6745], ["O", 0.1559, 0.4851, 0.9148], ["Tb", 0.8684, 0.3903, 0.813], ["O", 0.5834, 0.2432, 0.7813], ["O", 0.1596, 0.8408, 0.6768], ["Ti", 0.3089, 0.9724, 0.9357], ["O", 0.8479, 0.6785, 0.6771], ["N", 0.4676, 0.4684, 0.9562], ["O", 0.5249, 0.448, 0.7888], ["Ti", 0.8199, 0.1726, 0.8865], ["O", 0.1654, 0.0084, 0.7284], ["O", 0.438, 0.2672, 0.7333], ["O", 0.0536, 0.4728, 0.8409], ["O", 0.6001, 0.8073, 0.8971], ["Tb", 0.4264, 0.5634, 0.7648], ["Ti", 0.1334, 0.9069, 0.7639], ["O", 0.6723, 0.7535, 0.7804], ["N", 0.6665, 0.3556, 0.96], ["N", 0.5855, 0.6302, 0.8476], ["Ti", 0.5952, 0.4794, 0.828], ["O", 0.0335, 0.616, 0.7965], ["Ti", 0.2118, 0.216, 0.8148], ["O", 0.8301, 0.6691, 0.9562], ["O", 0.4607, 0.0401, 0.7369], ["Ti", 0.0186, 0.8696, 0.698], ["O", 0.1369, 0.9872, 0.9112], ["Ti", 0.0676, 0.3125, 0.7578], ["N", 0.8248, 0.552, 0.751], ["N", 0.2566, 0.0959, 0.79], ["Ti", 0.6248, 0.0399, 0.8416], ["N", 0.8459, 0.8051, 0.8999], ["Ti", 0.5347, 0.9092, 0.9235], ["O", 0.9998, 0.6599, 0.9141], ["O", 0.2096, 0.3363, 0.7854], ["Ti", 0.3069, 0.4421, 0.9312], ["O", 0.8265, 0.1261, 0.6784], ["O", 0.3496, 0.8493, 0.9122], ["N", 0.0457, 0.4678, 0.7396], ["Ti", 0.718, 0.7971, 0.8695], ["O", 0.4817, 0.9947, 0.9566], ["Tb", 0.8229, 0.9514, 0.802], ["O", 0.3308, 0.3767, 0.8452], ["Ti", 0.8812, 0.4674, 0.7202], ["N", 0.9972, 0.4932, 0.9578], ["Ti", 0.1802, 0.6354, 0.8279], ["Ti", 0.951, 0.7261, 0.8178], ["Ti", 0.6332, 0.4218, 0.7511], ["O", 0.2669, 0.88, 0.7852], ["O", 0.0076, 0.4954, 0.6825], ["O", 0.3454, 0.1485, 0.9582], ["Ti", 0.9769, 0.3291, 0.9359], ["O", 0.1729, 0.3623, 0.6765], ["N", 0.9817, 0.1557, 0.9049], ["Tb", 0.6427, 0.6732, 0.9317], ["O", 0.1238, 0.7625, 0.7369], ["O", 0.4324, 0.5611, 0.9023], ["Ti", 0.7837, 0.7138, 0.7555], ["O", 0.1297, 0.796, 0.8385], ["O", 0.0303, 0.118, 0.8233], ["N", 0.7471, 0.2264, 0.8498], ["N", 0.9607, 0.8299, 0.7837], ["N", 0.6083, 0.5725, 0.7336], ["Ti", 0.1834, 0.5039, 0.7014], ["Ti", 0.9824, 0.8089, 0.9283], ["O", 0.7656, 0.9773, 0.853], ["Ti", 0.1616, 0.6425, 0.7611], ["O", 0.6894, 0.8336, 0.6789], ["O", 0.3337, 0.6717, 0.8517], ["N", 0.1686, 0.8296, 0.9565], ["O", 0.3157, 0.6809, 0.7362], ["O", 0.3645, 0.1893, 0.677], ["Tb", 0.2163, 0.2174, 0.7068], ["O", 0.6607, 0.0177, 0.8022], ["Tb", 0.6873, 0.1269, 0.7566], ["O", 0.495, 0.0303, 0.6781], ["Tb", 0.3273, 0.8501, 0.7058], ["N", 0.708, 0.3109, 0.7262], ["O", 0.7883, 0.5466, 0.8227], ["Ti", 0.2781, 0.9743, 0.8244], ["N", 0.6332, 0.0589, 0.8962], ["Ti", 0.8372, 0.0021, 0.7035], ["O", 0.8797, 0.8269, 0.8391], ["O", 0.4581, 0.178, 0.9035], ["Tb", 0.0195, 0.0093, 0.8696], ["Ti", 0.5271, 0.2002, 0.6968], ["O", 0.2645, 0.6111, 0.7926], ["O", 0.3006, 0.6397, 0.9586], ["Ti", 0.1063, 0.1415, 0.9315], ["Ti", 0.5077, 0.3253, 0.9385], ["O", 0.3045, 0.6611, 0.6781], ["O", 0.2544, 0.4202, 0.7306], ["N", 0.2849, 0.2849, 0.9104], ["N", 0.8373, 0.3306, 0.9082], ["Ti", 0.4158, 0.1428, 0.7635], ["O", 0.1434, 0.3036, 0.958], ["N", 0.6587, 0.4423, 0.9081], ["O", 0.8579, 0.1921, 0.9603], ["N", 0.8564, 0.8283, 0.7227], ["Ti", 0.4032, 0.561, 0.8618], ["Ti", 0.8132, 0.4753, 0.9324], ["O", 0.6238, 0.8352, 0.9561], ["O", 0.7356, 0.986, 0.7364], ["O", 0.0137, 0.1677, 0.7329], ["O", 0.0016, 0.9821, 0.9578], ["Ti", 0.367, 0.2477, 0.8739], ["Ti", 0.6378, 0.2799, 0.8849], ["N", 0.241, 0.1001, 0.8501], ["O", 0.6502, 0.3265, 0.6726], ["N", 0.5475, 0.3251, 0.853]]}, "structure_after_r2scan": {"lattice_angstrom": [[9.567, 5.524, 0.0], [-9.567, 5.524, 0.0], [0.0, 0.0, 44.142]], "sites_fractional": [["Ga", 0.0025, 0.5023, 0.6387], ["Ga", 0.1685, 0.8371, 0.6353], ["Ga", 0.0054, 0.0066, 0.6361], ["Ga", 0.1692, 0.3397, 0.6348], ["Ga", 0.3337, 0.6687, 0.6363], ["Ga", 0.3401, 0.1727, 0.635], ["Ga", 0.5051, 0.5053, 0.6339], ["Ga", 0.6732, 0.8379, 0.6356], ["Ga", 0.5053, 0.0094, 0.6366], ["Ga", 0.6696, 0.3384, 0.6314], ["Ga", 0.8394, 0.6713, 0.6342], ["Ga", 0.8365, 0.1665, 0.637], ["N", 0.1668, 0.6682, 0.6218], ["N", 0.337, 0.0037, 0.6212], ["N", 0.1727, 0.1738, 0.6214], ["N", 0.337, 0.5059, 0.6209], ["N", 0.5029, 0.8384, 0.6234], ["N", 0.5021, 0.3385, 0.6192], ["N", 0.6731, 0.6727, 0.6199], ["N", 0.8379, 0.003, 0.6206], ["N", 0.6718, 0.1695, 0.6209], ["N", 0.8408, 0.505, 0.6211], ["N", 0.0045, 0.8393, 0.6206], ["N", 0.0, 0.3362, 0.622], ["Ga", 0.166, 0.6663, 0.5774], ["Ga", 0.3338, 0.0004, 0.577], ["Ga", 0.1673, 0.1675, 0.5771], ["Ga", 0.3337, 0.5009, 0.5768], ["Ga", 0.5003, 0.834, 0.5777], ["Ga", 0.4994, 0.3339, 0.5758], ["Ga", 0.6679, 0.6678, 0.5764], ["Ga", 0.8342, 0.0004, 0.5769], ["Ga", 0.6675, 0.1659, 0.5768], ["Ga", 0.8357, 0.5015, 0.5767], ["Ga", 0.0007, 0.8346, 0.5767], ["Ga", 0.9993, 0.3337, 0.5775], ["N", 0.0, 0.5, 0.5623], ["N", 0.1667, 0.8333, 0.5623], ["N", 0.0, 0.0, 0.5623], ["N", 0.1667, 0.3333, 0.5623], ["N", 0.3333, 0.6667, 0.5623], ["N", 0.3333, 0.1667, 0.5623], ["N", 0.5, 0.5, 0.5623], ["N", 0.6667, 0.8333, 0.5623], ["N", 0.5, 0.0, 0.5623], ["N", 0.6667, 0.3333, 0.5623], ["N", 0.8333, 0.6667, 0.5623], ["N", 0.8333, 0.1667, 0.5623], ["Ga", 0.0, 0.5, 0.5179], ["Ga", 0.1667, 0.8333, 0.5179], ["Ga", 0.0, 0.0, 0.5179], ["Ga", 0.1667, 0.3333, 0.5179], ["Ga", 0.3333, 0.6667, 0.5179], ["Ga", 0.3333, 0.1667, 0.5179], ["Ga", 0.5, 0.5, 0.5179], ["Ga", 0.6667, 0.8333, 0.5179], ["Ga", 0.5, 0.0, 0.5179], ["Ga", 0.6667, 0.3333, 0.5179], ["Ga", 0.8333, 0.6667, 0.5179], ["Ga", 0.8333, 0.1667, 0.5179], ["N", 0.1667, 0.6667, 0.5034], ["N", 0.3333, 1.0, 0.5034], ["N", 0.1667, 0.1667, 0.5034], ["N", 0.3333, 0.5, 0.5034], ["N", 0.5, 0.8333, 0.5034], ["N", 0.5, 0.3333, 0.5034], ["N", 0.6667, 0.6667, 0.5034], ["N", 0.8333, 1.0, 0.5034], ["N", 0.6667, 0.1667, 0.5034], ["N", 0.8333, 0.5, 0.5034], ["N", 0.0, 0.8333, 0.5034], ["N", 1.0, 0.3333, 0.5034], ["Ga", 0.1667, 0.6667, 0.4591], ["Ga", 0.3333, 1.0, 0.4591], ["Ga", 0.1667, 0.1667, 0.4591], ["Ga", 0.3333, 0.5, 0.4591], ["Ga", 0.5, 0.8333, 0.4591], ["Ga", 0.5, 0.3333, 0.4591], ["Ga", 0.6667, 0.6667, 0.4591], ["Ga", 0.8333, 1.0, 0.4591], ["Ga", 0.6667, 0.1667, 0.4591], ["Ga", 0.8333, 0.5, 0.4591], ["Ga", 0.0, 0.8333, 0.4591], ["Ga", 1.0, 0.3333, 0.4591], ["N", 0.0, 0.5, 0.4446], ["N", 0.1667, 0.8333, 0.4446], ["N", 0.0, 0.0, 0.4446], ["N", 0.1667, 0.3333, 0.4446], ["N", 0.3333, 0.6667, 0.4446], ["N", 0.3333, 0.1667, 0.4446], ["N", 0.5, 0.5, 0.4446], ["N", 0.6667, 0.8333, 0.4446], ["N", 0.5, 0.0, 0.4446], ["N", 0.6667, 0.3333, 0.4446], ["N", 0.8333, 0.6667, 0.4446], ["N", 0.8333, 0.1667, 0.4446], ["Ga", 0.0, 0.5, 0.4003], ["Ga", 0.1667, 0.8333, 0.4003], ["Ga", 0.0, 0.0, 0.4003], ["Ga", 0.1667, 0.3333, 0.4003], ["Ga", 0.3333, 0.6667, 0.4003], ["Ga", 0.3333, 0.1667, 0.4003], ["Ga", 0.5, 0.5, 0.4003], ["Ga", 0.6667, 0.8333, 0.4003], ["Ga", 0.5, 0.0, 0.4003], ["Ga", 0.6667, 0.3333, 0.4003], ["Ga", 0.8333, 0.6667, 0.4003], ["Ga", 0.8333, 0.1667, 0.4003], ["N", 0.1667, 0.6667, 0.3858], ["N", 0.3333, 1.0, 0.3858], ["N", 0.1667, 0.1667, 0.3858], ["N", 0.3333, 0.5, 0.3858], ["N", 0.5, 0.8333, 0.3858], ["N", 0.5, 0.3333, 0.3858], ["N", 0.6667, 0.6667, 0.3858], ["N", 0.8333, 1.0, 0.3858], ["N", 0.6667, 0.1667, 0.3858], ["N", 0.8333, 0.5, 0.3858], ["N", 0.0, 0.8333, 0.3858], ["N", 1.0, 0.3333, 0.3858], ["H", 0.3333, 1.0, 0.3627], ["H", 0.1667, 0.1667, 0.3627], ["H", 0.3333, 0.5, 0.3627], ["H", 0.5, 0.8333, 0.3627], ["H", 0.6667, 0.6667, 0.3627], ["H", 0.6667, 0.1667, 0.3627], ["H", 0.8333, 0.5, 0.3627], ["H", 0.0, 0.8333, 0.3627], ["H", 1.0, 0.3333, 0.3627], ["Ga", 0.9977, 0.497, 0.0009], ["Ga", 0.1632, 0.8284, 0.0001], ["Ga", 0.9948, 0.9919, 0.9997], ["Ga", 0.1611, 0.3261, 0.0012], ["Ga", 0.328, 0.6625, 0.0004], ["Ga", 0.3324, 0.1599, 0.0006], ["Ga", 0.4922, 0.4905, 0.9989], ["Ga", 0.6582, 0.8331, 0.998], ["Ga", 0.4959, 0.9966, 0.9992], ["Ga", 0.6661, 0.3309, 0.0017], ["Ga", 0.8306, 0.6621, 0.9997], ["Ga", 0.832, 0.1644, 0.0006], ["N", 0.1635, 0.6635, 0.0154], ["N", 0.3305, 0.9945, 0.0151], ["N", 0.1638, 0.1602, 0.0139], ["N", 0.3284, 0.4946, 0.0142], ["N", 0.4944, 0.8301, 0.0144], ["N", 0.496, 0.3284, 0.0154], ["N", 0.6614, 0.6639, 0.0121], ["N", 0.8287, 0.9943, 0.0137], ["N", 0.6634, 0.1612, 0.0144], ["N", 0.8326, 0.4994, 0.0155], ["N", 0.9959, 0.8277, 0.0147], ["N", 0.9988, 0.3306, 0.0157], ["Ga", 0.1664, 0.6665, 0.059], ["Ga", 0.3333, 0.9992, 0.0589], ["Ga", 0.1665, 0.1657, 0.0586], ["Ga", 0.3329, 0.4995, 0.0586], ["Ga", 0.4994, 0.8333, 0.0585], ["Ga", 0.4993, 0.3329, 0.059], ["Ga", 0.666, 0.6666, 0.0576], ["Ga", 0.8325, 0.9989, 0.0582], ["Ga", 0.6659, 0.1656, 0.0587], ["Ga", 0.8337, 0.5006, 0.0592], ["Ga", 0.9997, 0.8324, 0.0587], ["Ga", 0.0001, 0.3334, 0.0593], ["N", 0.0, 0.5, 0.0733], ["N", 0.1667, 0.8333, 0.0733], ["N", 0.0, 0.0, 0.0733], ["N", 0.1667, 0.3333, 0.0733], ["N", 0.3333, 0.6667, 0.0733], ["N", 0.3333, 0.1667, 0.0733], ["N", 0.5, 0.5, 0.0733], ["N", 0.6667, 0.8333, 0.0733], ["N", 0.5, 0.0, 0.0733], ["N", 0.6667, 0.3333, 0.0733], ["N", 0.8333, 0.6667, 0.0733], ["N", 0.8333, 0.1667, 0.0733], ["Ga", 0.0, 0.5, 0.1177], ["Ga", 0.1667, 0.8333, 0.1177], ["Ga", 0.0, 0.0, 0.1177], ["Ga", 0.1667, 0.3333, 0.1177], ["Ga", 0.3333, 0.6667, 0.1177], ["Ga", 0.3333, 0.1667, 0.1177], ["Ga", 0.5, 0.5, 0.1177], ["Ga", 0.6667, 0.8333, 0.1177], ["Ga", 0.5, 0.0, 0.1177], ["Ga", 0.6667, 0.3333, 0.1177], ["Ga", 0.8333, 0.6667, 0.1177], ["Ga", 0.8333, 0.1667, 0.1177], ["N", 0.1667, 0.6667, 0.1322], ["N", 0.3333, 1.0, 0.1322], ["N", 0.1667, 0.1667, 0.1322], ["N", 0.3333, 0.5, 0.1322], ["N", 0.5, 0.8333, 0.1322], ["N", 0.5, 0.3333, 0.1322], ["N", 0.6667, 0.6667, 0.1322], ["N", 0.8333, 1.0, 0.1322], ["N", 0.6667, 0.1667, 0.1322], ["N", 0.8333, 0.5, 0.1322], ["N", 0.0, 0.8333, 0.1322], ["N", 1.0, 0.3333, 0.1322], ["Ga", 0.1667, 0.6667, 0.1765], ["Ga", 0.3333, 1.0, 0.1765], ["Ga", 0.1667, 0.1667, 0.1765], ["Ga", 0.3333, 0.5, 0.1765], ["Ga", 0.5, 0.8333, 0.1765], ["Ga", 0.5, 0.3333, 0.1765], ["Ga", 0.6667, 0.6667, 0.1765], ["Ga", 0.8333, 1.0, 0.1765], ["Ga", 0.6667, 0.1667, 0.1765], ["Ga", 0.8333, 0.5, 0.1765], ["Ga", 0.0, 0.8333, 0.1765], ["Ga", 1.0, 0.3333, 0.1765], ["N", 0.0, 0.5, 0.191], ["N", 0.1667, 0.8333, 0.191], ["N", 0.0, 0.0, 0.191], ["N", 0.1667, 0.3333, 0.191], ["N", 0.3333, 0.6667, 0.191], ["N", 0.3333, 0.1667, 0.191], ["N", 0.5, 0.5, 0.191], ["N", 0.6667, 0.8333, 0.191], ["N", 0.5, 0.0, 0.191], ["N", 0.6667, 0.3333, 0.191], ["N", 0.8333, 0.6667, 0.191], ["N", 0.8333, 0.1667, 0.191], ["Ga", 0.0, 0.5, 0.2353], ["Ga", 0.1667, 0.8333, 0.2353], ["Ga", 0.0, 0.0, 0.2353], ["Ga", 0.1667, 0.3333, 0.2353], ["Ga", 0.3333, 0.6667, 0.2353], ["Ga", 0.3333, 0.1667, 0.2353], ["Ga", 0.5, 0.5, 0.2353], ["Ga", 0.6667, 0.8333, 0.2353], ["Ga", 0.5, 0.0, 0.2353], ["Ga", 0.6667, 0.3333, 0.2353], ["Ga", 0.8333, 0.6667, 0.2353], ["Ga", 0.8333, 0.1667, 0.2353], ["N", 0.1667, 0.6667, 0.2498], ["N", 0.3333, 1.0, 0.2498], ["N", 0.1667, 0.1667, 0.2498], ["N", 0.3333, 0.5, 0.2498], ["N", 0.5, 0.8333, 0.2498], ["N", 0.5, 0.3333, 0.2498], ["N", 0.6667, 0.6667, 0.2498], ["N", 0.8333, 1.0, 0.2498], ["N", 0.6667, 0.1667, 0.2498], ["N", 0.8333, 0.5, 0.2498], ["N", 0.0, 0.8333, 0.2498], ["N", 1.0, 0.3333, 0.2498], ["H", 0.3333, 1.0, 0.273], ["H", 0.1667, 0.1667, 0.273], ["H", 0.3333, 0.5, 0.273], ["H", 0.5, 0.8333, 0.273], ["H", 0.6667, 0.6667, 0.273], ["H", 0.6667, 0.1667, 0.273], ["H", 0.8333, 0.5, 0.273], ["H", 0.0, 0.8333, 0.273], ["H", 1.0, 0.3333, 0.273], ["N", 0.0217, 0.0174, 0.679], ["O", 0.4416, 0.9854, 0.8388], ["Ti", 0.6852, 0.6679, 0.6941], ["O", 0.9087, 0.2567, 0.7802], ["Ti", 0.17, 0.6403, 0.9336], ["O", 0.534, 0.5381, 0.6744], ["O", 0.1601, 0.483, 0.9152], ["Tb", 0.8585, 0.3762, 0.8139], ["O", 0.6074, 0.2565, 0.782], ["O", 0.1614, 0.8417, 0.6771], ["Ti", 0.3077, 0.9661, 0.9362], ["O", 0.8489, 0.6809, 0.6766], ["N", 0.4669, 0.4597, 0.956], ["O", 0.5256, 0.4396, 0.7879], ["Ti", 0.8187, 0.1635, 0.8893], ["O", 0.1629, 0.0065, 0.7287], ["O", 0.4473, 0.2702, 0.7327], ["O", 0.0478, 0.4588, 0.8419], ["O", 0.6, 0.7968, 0.8969], ["Tb", 0.4307, 0.5611, 0.7651], ["Ti", 0.1428, 0.9047, 0.7647], ["O", 0.675, 0.7496, 0.7802], ["N", 0.6705, 0.3526, 0.96], ["N", 0.5827, 0.6197, 0.847], ["Ti", 0.5957, 0.4713, 0.8274], ["O", 0.0248, 0.5987, 0.7973], ["Ti", 0.2183, 0.2065, 0.8147], ["O", 0.8322, 0.6642, 0.9564], ["O", 0.4568, 0.0351, 0.7421], ["Ti", 0.025, 0.8756, 0.6988], ["O", 0.137, 0.9795, 0.9116], ["Ti", 0.0728, 0.3126, 0.7579], ["N", 0.8358, 0.5578, 0.7484], ["N", 0.2707, 0.0834, 0.7909], ["Ti", 0.628, 0.0299, 0.842], ["N", 0.8474, 0.7956, 0.8998], ["Ti", 0.533, 0.8973, 0.9244], ["O", 0.0026, 0.6548, 0.9145], ["O", 0.2143, 0.3187, 0.7839], ["Ti", 0.3068, 0.4312, 0.9306], ["O", 0.8295, 0.1291, 0.6777], ["O", 0.3397, 0.8325, 0.9134], ["N", 0.0514, 0.4687, 0.7387], ["Ti", 0.7182, 0.7867, 0.8693], ["O", 0.4789, 0.9856, 0.9568], ["Tb", 0.8275, 0.9451, 0.8031], ["O", 0.3303, 0.3644, 0.8444], ["Ti", 0.8898, 0.4668, 0.719], ["N", 0.0014, 0.4931, 0.9579], ["Ti", 0.1723, 0.6196, 0.8282], ["Ti", 0.9527, 0.7172, 0.8174], ["Ti", 0.6469, 0.4254, 0.7505], ["O", 0.2475, 0.8436, 0.7884], ["O", 0.0108, 0.4966, 0.6817], ["O", 0.3497, 0.1436, 0.9586], ["Ti", 0.9818, 0.3347, 0.9376], ["O", 0.1752, 0.3623, 0.6767], ["N", 0.9791, 0.142, 0.9044], ["Tb", 0.6425, 0.6651, 0.9316], ["O", 0.1326, 0.7655, 0.737], ["O", 0.4317, 0.5507, 0.9019], ["Ti", 0.789, 0.7162, 0.7546], ["O", 0.1227, 0.783, 0.8404], ["O", 0.0375, 0.1094, 0.8233], ["N", 0.7438, 0.2147, 0.8521], ["N", 0.9667, 0.8258, 0.7833], ["N", 0.6159, 0.5732, 0.7331], ["Ti", 0.1862, 0.5042, 0.7017], ["Ti", 0.9829, 0.8023, 0.9286], ["O", 0.7648, 0.9667, 0.8531], ["Ti", 0.1671, 0.6441, 0.7624], ["O", 0.6956, 0.8358, 0.6778], ["O", 0.3301, 0.6581, 0.8509], ["N", 0.1682, 0.8266, 0.9571], ["O", 0.3201, 0.6825, 0.7375], ["O", 0.3674, 0.1924, 0.6767], ["Tb", 0.2209, 0.2186, 0.7075], ["O", 0.6697, 0.0194, 0.8025], ["Tb", 0.695, 0.1261, 0.7566], ["O", 0.5, 0.0379, 0.6791], ["Tb", 0.331, 0.8523, 0.7069], ["N", 0.713, 0.3111, 0.7255], ["O", 0.787, 0.54, 0.822], ["Ti", 0.2784, 0.9583, 0.8258], ["N", 0.6319, 0.0481, 0.8988], ["Ti", 0.8386, 0.0028, 0.7025], ["O", 0.8766, 0.8178, 0.8385], ["O", 0.4616, 0.175, 0.9036], ["Tb", 0.0217, 0.9983, 0.8695], ["Ti", 0.5339, 0.2104, 0.6963], ["O", 0.2539, 0.5882, 0.7925], ["O", 0.305, 0.6429, 0.959], ["Ti", 0.1006, 0.1313, 0.9315], ["Ti", 0.5118, 0.3189, 0.9392], ["O", 0.3072, 0.6641, 0.6785], ["O", 0.2588, 0.4214, 0.7307], ["N", 0.2816, 0.2744, 0.9099], ["N", 0.8409, 0.329, 0.9087], ["Ti", 0.4332, 0.1578, 0.7653], ["O", 0.1431, 0.2987, 0.9574], ["N", 0.6624, 0.4398, 0.9083], ["O", 0.8606, 0.1882, 0.9601], ["N", 0.8583, 0.8326, 0.7223], ["Ti", 0.4005, 0.5484, 0.8614], ["Ti", 0.8186, 0.4753, 0.932], ["O", 0.6243, 0.8293, 0.9561], ["O", 0.7259, 0.9784, 0.7336], ["O", 0.0123, 0.1693, 0.7324], ["O", 0.9999, 0.9765, 0.9581], ["Ti", 0.368, 0.2387, 0.8741], ["Ti", 0.6399, 0.2766, 0.8852], ["N", 0.2464, 0.0888, 0.8504], ["O", 0.6539, 0.3389, 0.6723], ["N", 0.5499, 0.3193, 0.8531]]}, "definitions": "The barrier for holes is the channel's valence edge less the insulator's, and that for electrons is the insulator's conduction edge less the channel's. By our own rule, the glass's valence edge passes over one filled level for every 20 anions, which in oxides usually puts it 0.2 to 0.7 eV under the highest, and with nitrogen can put it further. Its conduction edge passes over up to as many empty levels that are spread over fewer than ten atoms.", "run_times": ["r²SCAN and HSE06 on the channel's crystal in our DFT code (4 atoms): 11 s on 16 vCPUs (Intel Xeon).", "melt, quench and vibrations of the glass with PET-MAD, 6 runs (106 atoms): 1,986 to 2,286 s each on 4 vCPUs (AMD EPYC).", "r²SCAN relaxation of the glass in our DFT code, 6 runs (106 atoms): 221 to 423 s each on 16 vCPUs (Intel Xeon).", "levels of the glass in our DFT code, once with HSE06 and twice with dielectric-dependent PBE0, 6 runs (106 atoms): 435 to 721 s each on 16 vCPUs (Intel Xeon).", "melt and quench of the insulator on the channel with PET-MAD, 10 runs (282 atoms): 935 to 2,429 s each on 16 vCPUs (AMD EPYC, Intel Xeon).", "r²SCAN relaxation of the stack in our DFT code, 10 runs (372 atoms): 418 to 1,130 s each on 16 vCPUs (Intel Xeon)."]}